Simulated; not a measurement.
{"formula": "US4Cl", "space_group": "P-1", "property": "magnetic ground state among collinear orders", "method": {"name": "r²SCAN+rVV10", "program": "dft", "known_error": "On compounds of Ce, Yb and the actinides in our tests, it told rightly whether a magnet has a net moment or is an antiferromagnet in 29 of 41, and gave moments to 30 of 43 that have no magnetic order. Its competing phases and elements may have used any of our builds. Put on one zero, their energies agreed within 0.13 meV per atom in nine of ten, but about one magnetic run in fifty ended in another state."}, "notes": ["The moments are spins alone, and a site's is that within a sphere whose radius is about 0.4 of its atom's shortest bond.", "A label such as S2 counts that element's sites, in the structure's order.", "The values with spin–orbit coupling rest on a further run, with no atom moved and the spins started along c. All the others leave it out. A small change in an actinide's spin doesn't show that the coupling matters little.", "A partly filled 5f shell has several states in r²SCAN, and a calculation can end in one that is up to 0.1 eV per atom above the lowest, with another gap and another ranking of the magnetic orders. An order of the 5f electrons can distort a crystal far more here than it really does: in our tests it strained a cubic one by 3.5%.", "The moments on uranium are the spins alone, without the orbital moment, which opposes the spin and is usually as large or larger. The real moments on uranium, and their order, may be quite different, or they may vanish.", "r²SCAN puts the filled 5f levels of uranium too high and the empty ones too low, so the real gap may be much wider than r²SCAN's.", "With spin–orbit coupling a gap in r²SCAN+rVV10 is usually too narrow, so it needn't be nearer the real one than the gap without."], "caution": "Some of these results are doubtful; see the notes after them.", "values": {"magnetic_order": "antiferromagnetic", "kind_of_order_is_decided_in_this_method": false, "net_moment_μB_per_formula_unit": 0.0, "site_moments_μB": {"U": [1.24, -1.24], "S2": [0.05, -0.05], "S1": [0.05, -0.05]}, "with_spin_orbit": {"sizes_of_spin_moments_μB": {"U": 1.11}}, "without_it_on_the_same_k_points": {"sizes_of_spin_moments_μB": {"U": 1.24}}, "list_of_orders_from_another_structure_or_filling": [{"order": "spins opposed in all of the U–U pairs at 3.73 Å, all at 5.79 Å, half at 7.41 Å and none at 7.46 Å", "energy_meV_per_magnetic_atom": -23}, {"order": "spins opposed in all of the U–U pairs at 3.73 Å, none at 5.79 Å, half at 7.41 Å and none at 7.46 Å", "energy_meV_per_magnetic_atom": -22}, {"order": "spins opposed in half of the U–U pairs at 3.73 Å, all at 5.79 Å, half at 7.41 Å and all at 7.46 Å", "energy_meV_per_magnetic_atom": -16.4}, {"order": "spins opposed in half of the U–U pairs at 3.73 Å, none at 5.79 Å, 1/4 at 7.41 Å and all at 7.46 Å", "energy_meV_per_magnetic_atom": -15.2}, {"order": "the ground state's order (spins opposed in none of the U–U pairs at 3.73 Å, all at 5.79 Å, half at 7.41 Å and none at 7.46 Å)", "energy_meV_per_magnetic_atom": -5.8}, {"order": "parallel spins", "energy_meV_per_magnetic_atom": 0}]}, "structure": {"cell": {"a": 3.734, "b": 5.786, "c": 6.961, "alpha": 75.71, "beta": 75.07, "gamma": 89.75}, "sites": [["U", "1a", 0, 0, 0], ["S", "2i", 0.3416, 0.0987, 0.27], ["S", "2i", 0.3972, 0.7466, 0.2791], ["Cl", "1c", 0, 0.5, 0]], "relaxed_in": "r²SCAN+rVV10", "starting_structure": "a guess, made by putting other elements into another crystal's structure, and relaxing or resizing it with learned potentials"}, "ground_state": {"method": "r²SCAN+rVV10", "program": "dft", "energy_above_hull_meV_per_atom": 45}, "notes_on_the_results": {"notes": ["By their coarse meshes of k-points, the list's energies can be several meV off.", "The crystal's relaxation began in space group C2/c with 12 atoms in the primitive cell, and didn't keep that symmetry.", "The magnetic order is undecided, since the lowest states are too close to rank with confidence. One of them has a net moment of 1.0 μB per formula unit, and the values are for another. Spins are parallel out to 3.73 Å, and opposed in all of the U–U pairs at 5.79 Å and in all at 6.87 Å. The spins form alternating (010) layers, 5.6 Å apart. The pairs that Cl bridges at over 140° are U–Cl–U at 5.79 Å (180°), all opposed.", "This is the lowest state found from 15 collinear starts. The list's distances and energies, per U, are from rougher runs with fewer k-points, on the structure to which parallel spins first relaxed. With the two compared states relaxed and with the full k-points, this state lies 0.7 meV per U below parallel spins. The order that is lowest in the list ends 8.6 meV per U above this one. The gap depends on the order: in r²SCAN+rVV10 and on the same k-points, another state, with a net moment of 1.0 μB per formula unit, has a gap that is 0.16 eV narrower. The list leaves out further states, from −14.6 up. In the list, the state at 0 is a metal.", "Parallel spins gain 73 meV per U by a distortion that changes the crystal's symmetry, to which an opposed order led, and the comparison allows for that. Much of that gain may come from another filling of the f orbitals, and not from the atoms' moves.", "The list is from before parallel spins gained 73 meV per U, so its differences hold much of that gain, and aren't couplings of the spins."]}}